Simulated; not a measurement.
{"formula": "SrBi2O4", "space_group": "C2/m", "property": "Raman spectrum", "method": {"name": "harmonic modes at Γ, from force constants by displacements in r²SCAN+rVV10, and Born charges and Raman tensors by perturbation theory in r²SCAN, with Placzek's formula for a powder's areas at 532 nm and 300 K, off resonance", "program": "The DFT code, with our own scripts for the modes, their symmetries and their areas", "known_error": "In our tests on 40 insulators, half of 110 measured Raman lines were met within 1.4%, and nine in ten within 7%; the line of largest area was the one that is measured strongest in 8 of 10 crystals (whose spectra we took from memory), and no efficiency was set against a measured one."}, "notes": ["Strongest means of largest area. Widths aren't calculated, and a narrow line may stand taller.", "The vibrations are calculated without spin–orbit coupling, which can shift them with such heavy atoms.", "The remaining notes are on the crystal's structure and ground state.", "Without spin–orbit coupling, a wide gap in r²SCAN+rVV10 of an oxide of Bi is typically within about 10% of the measured edge of absorption.", "With spin–orbit coupling a gap in r²SCAN+rVV10 is usually too narrow, so it needn't be nearer the real one than the gap without."], "values": {"lines_allowed_by_symmetry": 21, "strongest_line_cm-1": 149, "strongest_line_percent_of_area": 34, "strongest_line_efficiency_1e-9_per_cm_per_sr": 750, "total_efficiency_1e-9_per_cm_per_sr": 2200, "lines": [{"frequency_cm-1": 36, "symmetry": "Ag", "area_percent_of_strongest": null, "kinetic_energy_and_motion": "Bi 89%"}, {"frequency_cm-1": 45, "symmetry": "Bg", "area_percent_of_strongest": null, "kinetic_energy_and_motion": "Bi 92%"}, {"frequency_cm-1": 66, "symmetry": "Ag", "area_percent_of_strongest": 10, "kinetic_energy_and_motion": "Bi 77%, O 19%"}, {"frequency_cm-1": 81, "symmetry": "Bg", "area_percent_of_strongest": 1, "kinetic_energy_and_motion": "Bi 93%"}, {"frequency_cm-1": 82, "symmetry": "Ag", "area_percent_of_strongest": 32, "kinetic_energy_and_motion": "Bi 74%"}, {"frequency_cm-1": 117, "symmetry": "Ag", "area_percent_of_strongest": 10, "kinetic_energy_and_motion": "Sr 58%, Bi 30%"}, {"frequency_cm-1": 134, "symmetry": "Bg", "area_percent_of_strongest": "<1", "kinetic_energy_and_motion": "Sr 94%"}, {"frequency_cm-1": 149, "symmetry": "Ag", "area_percent_of_strongest": 100, "kinetic_energy_and_motion": "Bi 76%, Sr 20%"}, {"frequency_cm-1": 152, "symmetry": "Ag", "area_percent_of_strongest": 3, "kinetic_energy_and_motion": "O 65%, Sr 26%"}, {"frequency_cm-1": 195, "symmetry": "Ag", "area_percent_of_strongest": 10, "kinetic_energy_and_motion": "Sr 73%, O 18%"}, {"frequency_cm-1": 204, "symmetry": "Ag", "area_percent_of_strongest": 3, "kinetic_energy_and_motion": "O 91%"}, {"frequency_cm-1": 220, "symmetry": "Bg", "area_percent_of_strongest": 2, "kinetic_energy_and_motion": "O 94%; stretches Bi–O"}, {"frequency_cm-1": 264, "symmetry": "Ag", "area_percent_of_strongest": 10, "kinetic_energy_and_motion": "O 94%"}, {"frequency_cm-1": 280, "symmetry": "Bg", "area_percent_of_strongest": "<1", "kinetic_energy_and_motion": "O 97%; stretches Bi–O"}, {"frequency_cm-1": 310, "symmetry": "Bg", "area_percent_of_strongest": 3, "kinetic_energy_and_motion": "O 98%"}, {"frequency_cm-1": 332, "symmetry": "Ag", "area_percent_of_strongest": 4, "kinetic_energy_and_motion": "O 95%"}, {"frequency_cm-1": 457, "symmetry": "Ag", "area_percent_of_strongest": 1, "kinetic_energy_and_motion": "O 94%; stretches Bi–O"}, {"frequency_cm-1": 496, "symmetry": "Ag", "area_percent_of_strongest": 26, "kinetic_energy_and_motion": "O 98%; stretches Bi–O"}, {"frequency_cm-1": 529, "symmetry": "Bg", "area_percent_of_strongest": "<1", "kinetic_energy_and_motion": "O 100%; stretches Bi–O"}, {"frequency_cm-1": 602, "symmetry": "Ag", "area_percent_of_strongest": 5, "kinetic_energy_and_motion": "O 95%; stretches Bi–O"}, {"frequency_cm-1": 677, "symmetry": "Ag", "area_percent_of_strongest": 76, "kinetic_energy_and_motion": "O 94%; stretches Bi–O"}], "optical_modes_by_where_symmetry_allows_them": {"Raman": "14Ag + 7Bg", "infrared": "6Au + 12Bu"}, "mean_electronic_permittivity": 4.65}, "structure": {"cell": {"a": 19.22, "b": 4.328, "c": 5.991, "beta": 93.55}, "sites": [["Sr", "4i", 0.2349, 0, 0.2605], ["Bi", "4i", 0.101, 0, 0.8121], ["Bi", "4i", 0.4248, 0, 0.7258], ["O", "4i", 0.0914, 0, 0.1713], ["O", "4i", 0.2056, 0, 0.8501], ["O", "4i", 0.3267, 0, 0.5764], ["O", "4i", 0.4057, 0, 0.0739]], "relaxed_in": "r²SCAN+rVV10", "starting_structure": "a calculated one from the Materials Project"}, "ground_state": {"method": "r²SCAN+rVV10", "program": "dft", "energy_above_hull_meV_per_atom": 0, "magnetic_order": "none"}, "notes_on_the_results": {"notes": ["Its lines under 50 cm⁻¹ aren't counted among the strongest, in the shares or in the efficiencies. They lie close to the laser's own line, and their areas go nearly as the inverse square of an unsure frequency. As calculated, and in percent of the strongest line above 50 cm⁻¹, those areas are 6 at 36 and 8 at 45 cm⁻¹.", "A separate calculation of its harmonic spectrum, by frozen waves, found no imaginary mode at its own wavevectors."]}, "run_times": {"this_property": ["r²SCAN+rVV10 finite-difference Γ-point phonons with their ground state (14 atoms, 36 k-points): 54 s on 16 vCPUs (AMD EPYC).", "r²SCAN DFPT permittivity and Born charges with their ground state (14 atoms, 36 k-points, 36-point k-mesh for the density and further k-points of its own for the field's response): 13 s on 16 vCPUs (AMD EPYC).", "r²SCAN DFPT Raman tensors and χ⁽²⁾ with their ground state (14 atoms, 15 k-points, 100-point k-mesh for the density and further k-points of its own for the field's response): 2.2 min on 16 vCPUs (AMD EPYC).", "Together these used 53 vCPU-minutes."]}}